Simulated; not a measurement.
{"formula": "CrP4", "space_group": "C2/c", "property": "surface energy and band edges", "of": {"face": "(1 1 0)", "termination": "half a plane of P, with P at 0.64 Å beneath it as cut"}, "method": {"name": "r²SCAN on a slab", "program": "dft", "known_error": "Magnets with a gap are untested, and on ten faces of other crystals ionisation energies were on average 0.8 eV too low in r²SCAN and 0.4 eV off in HSE06, and up to 1.7 and 1.1 too low."}, "notes": ["Those differ slightly, which adds to the error of any difference between the runs, and can by itself fail a check.", "The slab was started in the crystal's magnetic order, and no other was tried at the face.", "The moments are sizes, for each element's outermost atoms, however deep those lie. Each is within a sphere whose radius is about 0.4 of its atom's shortest bond, so a change in that bond at the face changes the value by that alone.", "The cut leaves half of one plane on each side, and a face that ends in a whole plane can have very different values.", "The cut breaks 19.9 P–P (2.20 to 2.24 Å) bonds per nm², for the two new faces together.", "The slab's atoms weren't shaken in DFT, so any distortion that orders the orbitals at the face may have been missed. In our tests with a U on six faces whose ions have a choice of orbitals, shaking lowered two surface energies, by 12 and 23%.", "The slab is bare and stoichiometric. A learned potential (PET-OMat) chose its cut and starting positions, from which r²SCAN relaxed it, with its middle held. A reconstruction may have been missed.", "The remaining notes are on the crystal's structure and ground state.", "r²SCAN can choose the wrong magnetic order, or give one to a crystal that really has none."], "caution": "Some of these results are doubtful; see the notes after them.", "structure": {"cell": {"a": 5.188, "b": 10.848, "c": 5.924, "beta": 111.21}, "sites": [["Cr", "4e", 0, 0.0699, 0.25], ["P", "8f", 0.2269, 0.2729, 0.8115], ["P", "8f", 0.2273, 0.4163, 0.319]], "relaxed_in": "r²SCAN", "starting_structure": "a calculated one from the Materials Project", "slab": {"atoms": 100, "thickness_A": 22.1, "surface_cell": {"a": 5.92, "b": 12.03, "gamma": 81.0}}}, "values": {"surface_energy_J_per_m2": 0.97, "ionisation_energy_eV": 5.23, "electron_affinity_eV": 5.08, "gap_at_face_eV": 0.15, "tensile_surface_stress_averaged_over_directions_N_per_m": 1.9, "outer_atoms_move_out_from_slab_middle_A": {"P": -0.56}, "moment_within_spheres_of_topmost_atoms_μB": {"Cr": 2.44}, "their_moment_within_spheres_in_the_crystal_μB": {"Cr": 1.49}}, "ground_state": {"method": "r²SCAN", "program": "dft", "energy_above_hull_meV_per_atom": 0, "magnetic_order": "antiferromagnetic"}, "notes_on_the_results": {"notes": ["Relaxing forms new P–P bonds of 2.13 Å in place of severed ones.", "It moves P atoms by up to 1.8 Å, so the values are of a face that has rearranged, and may no longer end as it was cut.", "A calculation of the band edges in HSE06 failed.", "The remaining notes are on the crystal's structure and ground state.", "Calculated moments can open a gap as narrow as this crystal's in one that is really a metal, as r²SCAN's do in TaSe₂, though a real gap may also be wider."]}, "run_times": {"this_property": ["The learned potential PET-OMat, first guess at the structure, which DFT may not use (20 atoms): 11 s on 4 vCPUs (AMD EPYC).", "The learned potential PET-OMat, screening and relaxations of candidate slabs, 4 runs: from 61 s (at most 96 atoms, 1 face) to 4.3 min (at most 96 atoms, 11 faces) on 16 vCPUs (AMD EPYC), summing to 10 min.", "r²SCAN relaxation in a fixed cell, 6 runs (spin-polarised, cell with vacuum): from 30 s (40 atoms, 15 k-points, 5 steps) to 3.3 min (100 atoms, 8 k-points, 6 steps) on 16 vCPUs (AMD EPYC), summing to 11 min.", "r²SCAN relaxation in a fixed cell (40 atoms, 28 k-points, spin-polarised, cell with vacuum, 3 steps): 5.7 min on 16 vCPUs (AMD EPYC).", "r²SCAN single point, 12 runs (spin-polarised): from 14 s (20 atoms, 120 k-points) to 2.2 min (120 atoms, 10 k-points, cell with vacuum) on 16 vCPUs (AMD EPYC), summing to 11 min.", "r²SCAN single point with band energies, 4 runs (spin-polarised): from 10 s (20 atoms, 72 k-points, bands at 1 k-point) to 4.5 min (120 atoms, 10 k-points, bands at 17 k-points, cell with vacuum) on 16 vCPUs (AMD EPYC), summing to 12 min.", "r²SCAN single point with band energies (20 atoms, 24 k-points, bands at 1 k-point, spin-polarised): 16 s on 4 vCPUs (AMD EPYC).", "HSE06 single point with band energies (20 atoms, 24 k-points, bands at 1 k-point, spin-polarised): 49 s on 16 vCPUs (AMD EPYC).", "HSE06 single point, 2 runs (spin-polarised): 2.8 min (20 atoms, 24 k-points) and 55 min (40 atoms, 8 k-points, cell with vacuum) on 16 vCPUs (AMD EPYC).", "HSE06 single point (80 atoms, 3 k-points, spin-polarised, cell with vacuum): 39 min on 32 vCPUs (AMD EPYC).", "HSE06 single point, unfinished (60 atoms, 6 k-points, spin-polarised, cell with vacuum): 5.0 h on 16 vCPUs (AMD EPYC).", "Together these used 130 vCPU-hours.", "These runs were for 3 cuts of its faces together."]}}